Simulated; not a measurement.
{"formula": "CaLaZnSi3", "space_group": "Fmmm", "property": "orbital make-up of the electronic states", "method": {"name": "r²SCAN, with Löwdin's projections of the states", "program": "our DFT code", "known_error": "In our tests on 61 crystals, our DFT code and VASP agreed within 0.05 eV on a centre and 1 point on a share nine times in ten, but another choice of orbitals often changes a share by 10 to 60% of itself, and typically moves a centre by 0.1 eV, or by 0.3 for an early metal's d and 0.7 for a metal's p."}, "notes": ["Our DFT code projects the states on free atoms' orbitals, made orthogonal by Löwdin's method, and our own script averages over energy, so counts and shares are approximate.", "A shell's centre is the mean energy of the middle 80% of its filled states, over all its element's atoms, and its marks are the means around their 10% and 90% points. Its count includes its share of the bonds, so a formally empty shell has one too.", "In our tests against measurement (in arXiv:1505.05245 and arXiv:2007.11150), r²SCAN put the d states of Zn and Cd 1.6 to 3.2 eV too high.", "Energies are from the Fermi level, and states are counted down to −12 eV, or −17 for La 5d, Zn 3d and Si 3p. A shell may have gaps between its marks, so its centre is a mean and needn't be a level. Weight in a distant band can pull a mark far out, and the centre too.", "Densities of states are of both spins, and are converged to about 5%, except beside narrow peaks and in dips. Those at the Fermi level are averaged over about 0.1 eV, so beside a steep edge they take in its tail.", "The rest of the states lies in shells that aren't named, such as most elements' outer s, or in no orbital, as between the atoms. Most metals' empty p shells aren't projected on, so their neighbours' counts and shares take in part of that weight.", "The empty d shell of Ca is projected on for the shares, and not for the counts.", "The d shells of Ca and La are wide enough to take in part of the neighbours' states, so their weight in the filled states and at the Fermi level can be too high.", "The f shell of La is empty in the free atom, so its count is mixed in from other states, and its weight in the filled states and at the Fermi level depends much on the projection."], "structure": {"cell": {"a": 8.133, "b": 8.844, "c": 14.219}, "sites": [["Ca", "8f", 0.25, 0.25, 0.25], ["La", "8h", 0, 0.2439, 0], ["Zn", "8i", 0, 0, 0.3311], ["Si", "8i", 0, 0, 0.1658], ["Si", "16n", 0.2478, 0, 0.4169]], "relaxed_in": "r²SCAN", "starting_structure": "a guess, made by putting other elements into another crystal's structure, and relaxing or resizing it with learned potentials"}, "values": {"filled_shells": {"La 5d": {"electrons_per_atom": 2.5, "centre_eV": -2.47, "lower_mark_eV": -8.1, "upper_mark_eV": -0.3}, "La 4f": {"electrons_per_atom": 0.2, "centre_eV": -2.07, "lower_mark_eV": -6.3, "upper_mark_eV": -0.2}, "Zn 3d": {"electrons_per_atom": 9.9, "centre_eV": -8.18, "lower_mark_eV": -8.6, "upper_mark_eV": -7.8}, "Si 3p": {"electrons_per_atom": 3.2, "centre_eV": -3.54, "lower_mark_eV": -7.6, "upper_mark_eV": -1.4}}, "states_at_the_fermi_level_per_eV_per_atom": 0.32, "mean_states_per_eV_per_atom_in_ranges_from_the_fermi_level": {"−1.5 to 0 eV": 0.3, "−0.3 to 0 eV": 0.33, "0 to 0.3 eV": 0.35, "0 to 1.5 eV": 0.51}, "shares_at_the_fermi_level_percent": {"La 5d": 29, "Si 3p": 25, "Ca 3d": 21, "La 4f": 6, "Zn 3d": 1, "the rest": 19}, "states_at_the_fermi_level_per_eV_per_atom_of_its_element": {"Ca 3d": 0.4, "La 5d": 0.56, "La 4f": 0.11, "Zn 3d": 0.012, "Si 3p": 0.16}}, "ground_state": {"method": "r²SCAN", "program": "our DFT code", "energy_above_hull_meV_per_atom": 4, "magnetic_order": "none"}, "notes_on_the_results": {"notes": ["Within 1.5 eV of the Fermi level the density of states, per eV and atom and averaged over about 0.1 eV, is highest (0.68) at +0.95 eV. Within 1.5 eV of the Fermi level it is lowest (0.20) at −1.05 eV."]}, "run_times": {"this_property": ["Our DFT code, r²SCAN single point with density of states, 2 runs (12 atoms, 7×7×7 k-mesh, 12×12×12 k-mesh for the density of states): 31 to 34 s each on 16 vCPUs (AMD EPYC).", "Of these, the runs added for the analysis of the shells (methods run: r²SCAN) used 8.3 vCPU-minutes.", "Of these, the runs added for the analysis of the Fermi level (methods run: r²SCAN) used 9.1 vCPU-minutes.", "A calculation may also rest on runs that weren't added for it."]}}